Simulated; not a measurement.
{"formula": "Li2Ba2Cd", "space_group": "Immm", "property": "optical response and colour of a metal", "method": {"name": "r²SCAN", "program": "dft", "known_error": "In our tests on 21 metals, its reflectance near 633 nm missed the measured one by 4 percentage points in the median, but by 19 to 28 in copper, TiN and AuAl₂, and in an earlier test by 38 in VN."}, "notes": ["The spectrum is that of independent particles, without local fields or spin–orbit coupling. The free electrons' damping isn't calculated, but taken as 0.1 eV. The transitions between bands are smeared by 0.1 eV, and their lifetimes, which would smooth peaks and dips, are left out.", "A reflectance is a flat surface's at normal incidence, and the colour is that of its mirror reflection in daylight. They and ε are means over polarisations. The film is free-standing and has that mean ε, and the sunlight is AM1.5G. The sphere is far smaller than the wavelength, and a value for a range is a mean over photon energy.", "These are the figures of the magnetic order that is given, and can change much with that order. The plasma energy and colour can be far off if the moments are false.", "The lowest plasmon is taken as the first energy at which ε₁ rises through zero with an ε₂ under 2, or under 5 if that zero is sharp. The strongest peak of energy loss can lie far higher.", "The remaining notes are on the crystal's structure and ground state.", "r²SCAN can give a metal moments that are too large, or that the real one lacks, and can choose the wrong order."], "structure": {"cell": {"a": 5.369, "b": 6.026, "c": 11.017}, "sites": [["Li", "4g", 0, 0.2341, 0], ["Ba", "4i", 0, 0, 0.3062], ["Cd", "2b", 0, 0.5, 0.5]], "relaxed_in": "r²SCAN", "starting_structure": "a calculated one from the Alexandria database"}, "values": {"unscreened_plasma_energy_of_free_electrons_eV": 2.47, "least_unscreened_plasma_energy_over_polarisations_eV": 2.19, "polarisation_of_plasmon_and_onset": "along a", "lowest_plasmon_eV": 7.26, "interband_onset_eV": null, "reflectance_percent": {"450 nm": 51, "550 nm": 57, "633 nm": 60, "650 nm": 60}, "permittivity_at_633_nm": {"ε1": -7.4, "ε2": 11}, "interband_ε2": {"0.5 eV": 44, "0.75 eV": 38, "1 eV": 24, "1.25 eV": 22, "1.5 eV": 18, "2 eV": 11, "3 eV": 4.9, "5 eV": 1.7}, "plasmonic_quality_−ε1/ε2_at_633_nm": 0.66, "colour_CIELAB": {"L*": 80, "a*": 0, "b*": 6, "C*": 6}, "sunlight_absorbed_by_an_opaque_piece_percent": 41, "daylight_through_a_10_nm_film_percent": 44, "width_of_hyperbolic_range_eV": 0.0, "absorption_of_a_small_sphere_in_water_um2_per_um3": {"400 to 700 nm": 39, "700 to 1350 nm": 7.6}, "mean_interband_ε2_from_800_to_2500_nm": 28}, "ground_state": {"method": "r²SCAN", "program": "dft", "energy_above_hull_meV_per_atom": 21, "magnetic_order": "ferromagnetic"}, "notes_on_the_results": {"notes": ["The free electrons' plasma energy is 2.47 eV (2.8 along a, 2.4 along b and 2.2 along c). The plasmon is given for light polarised along a, where the crystal conducts best. With the transitions between bands, the lowest plasmon lies at 7.26 eV, where that polarisation's ε₁ rises through zero and ε₂, with the free electrons' part, is 0.57. By axis, the lowest plasmons are: 7.26 eV along a, 7.31 eV (a zero at 0.43 eV is too damped) along b and 7.51 eV (a zero at 0.39 eV is too damped) along c.", "For light polarised along a, the ε₂ of the transitions between bands is already over 1 at 0.3 eV, the lowest energy that is looked at, so no onset is given. A clear window, in which it stays under 1 just above the plasmon, is looked for only where the plasmon lies under 5 eV.", "At 633 nm, by axis, ε is −3.8 + 7.1i along a, −8.2 + 12i along b and −10 + 15i along c. Depending on the polarisation, it reflects 51% along a, 63% along b and 66% along c, a contrast of 14 points by the unrounded values.", "Between 0.5 and 5 eV, a small sphere of it in water absorbs with its most prominent peak at 4.51 eV, where its cross-section for each volume is 153 μm² per μm³ and ε is −2.2 + 1.9i for the polarisation that absorbs most. The sphere's plasmon needs ε₁ near −3.5 and a small ε₂.", "From 0.39 eV to 0.67 eV, ε₁ is negative for one polarisation and positive for another, and that is the widest of several such stretches. But to count as hyperbolic it has to be larger in size than ε₂ in both, and no such range is 0.05 eV wide. Within that stretch it comes nearest at 0.51 eV, where ε is −11 + 48i along a, 3.1 + 51i along b and 6.5 + 47i along c."]}, "run_times": {"this_property": ["r²SCAN single point with independent-particle optics (5 atoms, 576 k-points, 288-point k-mesh for the optics, 82 bands, k·p interpolation between the k-points, spin-polarised): 2.3 min on 4 vCPUs (Intel Xeon)."]}}